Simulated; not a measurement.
{"property": "capture of carriers at a defect's level", "host": "Hf₀.₅Zr₀.₅O₂ in hafnia's polar orthorhombic form, with Hf and Zr in alternate (001) planes", "formula": "HfZrO4", "space_group": "Pc", "defect": "C on a site of O next to Sr on a site of Hf", "symbol": "C_O–Sr_Hf", "level": "(+3/+2)", "lies_on": "site 3 of O's 4 kinds (2 Hf and 2 Zr at a mean 2.19 Å in the crystal)", "method": "Every value is calculated by DFT, and not measured, in our plane-wave PAW DFT code. Each is under its method's name: the screened hybrid HSE06; DD-r²SCAN, which is r²SCAN with a share of 1/ε∞ = 0.205 of unscreened exact exchange; the middle-range hybrid HISS; or plain r²SCAN, whose gap is too narrow. The cell has 144 sites, on r²SCAN's lattice, with one mean-value k-point and smooth cutoffs centred on 510 eV (HSE06 and HISS) and 540 eV (DD-r²SCAN and r²SCAN). Each charge's start came from a search of many sites, shapes and spins in r²SCAN and HSE06, on an earlier build. HSE06 relaxed those starts. To find two states that a downhill path joins, one charge's structure is then given the other charge and relaxed. Each method relaxed both states at those spins, and followed each along the line through the minima, with closed shells kept unpolarised. Lower electronic states were searched for at both minima's structures, and not at the other points. The points take a looser SCF tolerance than the default, which moved a test's energy by under 0.2 meV. Where the carrier leaves its orbital on the defect, the difference of the two curves is extended as a straight line. Levels have Kumagai and Oba's correction (Phys. Rev. B 89, 195205), and count from that method's own band edges. The ions beyond the cell are added, as a second vibration that a point charge displaces, to the relaxation energies, Huang–Rhys factors, light, barriers and cross-sections. Cross-sections follow Alkauskas, Yan and Van de Walle (Phys. Rev. B 90, 075202), on each method's anharmonic curves. All take HSE06's electron–phonon coupling with the bands within 26 meV of the edge, uncorrected for the cell's charge, and a point charge's Sommerfeld factor at HSE06's harmonic mean mass. That analysis is by our own code. There is no spin–orbit coupling, dispersion term, vibrational entropy or narrowing of the gap by vibrations.", "lab_check": {"result": "This kind missed most of the marks that were set before it was compared with measurements. Only its levels passed. The figures are HSE06's, mostly for Si, Ge and GaN, and no gate oxide or silicon nitride was checked.", "levels": "Passed in HSE06 and DD-r²SCAN, and missed in the other two. 55 of 57 were found, and missed by 0.13 eV on average (10% of the gap), and by up to 0.67. DD-r²SCAN's missed by 0.13, HISS's by 0.18 and r²SCAN's by 0.28. Differences within a host missed by 0.14 eV, which is 90% of their mean size, though those over 0.2 eV had the right sign in 93% of pairs. The only three in oxides (Ga₂O₃ and ZnO) were all about 0.4 eV too shallow (34 to 71% of their depth). HSE06's gaps of GaN and AlN are 8% too narrow, and the other hybrids' 5 to 16% too wide. Oxides' gaps may be further off.", "relaxation_energies": "Missed. 20 were too large by 0.17 eV on average (53% of the measured mean), as an offset and not a factor, and the other hybrids' were larger still. In GaN about 0.07 eV of that comes from how the measured ones are defined. Changes within a host were good to 28%, and those over 0.1 eV had the right sign in 96% of pairs. Ten phonon energies were 37% too low, largely as they leave out the ions beyond the cell.", "light": "Missed. All 16 energies were too low, by 0.45 eV on average (17%; DD-r²SCAN's missed by 12% and HISS's by 11%) and by up to 1.3 in ZnO, though changes over 0.2 eV within a host all had the right sign. Ten widths in GaN were within 11% on average, but their order was unreliable.", "cross_sections": "Missed badly. 30 of 44 got a value. The 16 that release under three times their relaxation energy were off by a median factor of 10, and by up to 10⁵. The other 14 were off by a median factor of about 6,000, and by up to 10¹⁰ or more, nearly all too low, as were all 7 at attractive centres.", "barriers": "Missed. The cross-sections' own had a value for only 11, which missed by 0.02 eV on average, or as much as their size. Of the 16 classical barriers on the curves, 8 were under 0.1 eV, and the rest were 0.12 to 2.3 eV. So a high barrier or a small cross-section here doesn't show that the real capture is slow."}, "known_error": "A random sample, of 69 levels of 25 defects, was repeated in HSE06 in a cell about twice as large, at one k-point. In gaps over 2 eV the levels moved by 0.3% of the gap on average, the relaxation energies by 1.5% of their mean and the barriers by 5% of theirs. In narrower gaps those were 1.3%, 7% and 27%, the last mostly in a few cases. Cross-sections typically moved under twofold, but at worst by over 10⁵ (in Ge). By the later, fuller set of those repeats, about one in nine distances between the minima, and one in seven Huang–Rhys factors, moved by 10% or more. Searching 26 crossings in all coordinates changed their barriers by about 20% of their mean, and lowered 5 by over 0.1 eV. In a small cell, VASP's HSE06 repeated 172 sums of the two relaxation energies to 0.3% of their mean in the wider gaps, and to 0.5% in the narrower. In one more it ended in another electronic state, and was 55% higher. A barrier that rests on an extended curve is rough. Searching 61 defects again, with three times the random moves, found a lower state at 7 of their 183 stable charges (4%).", "definitions": "Q is the mass-weighted distance along the straight line from the higher charge's minimum (x = 0) to the lower's (x = 1). A charge's relaxation energy is its energy at the other's structure above its own minimum. Its phonon energy is from the cell's curvature along Q about that minimum, and its Huang–Rhys factor counts the phonons in its relaxation. A barrier on the curves is the least classical energy at which the two states meet, with the carrier at its band's edge. Tunnelling or a crossing off the line can make a real activation energy far lower, and a repulsive centre's field adds to it. Marcus's is (released − λ)²/4λ, for the mean relaxation energy λ, where the two are within twofold. A capture is inverted if it releases more than the final charge's relaxation energy. Light's energies are vertical ones, between the level and that band's edge. They're given where they lie in the gap and both charges keep the carrier on the defect, and don't show that it glows. A width is at half height, for a Gaussian. It takes one vibration along the line for all those in the cell, and so is narrower than they would give wherever soft and stiff ones both take part. A cross-section is for direct capture by many phonons alone, into one final structure, and is the coefficient over √(3kT/m), with the density-of-states mass. It leaves out capture through excited or hydrogen-like states, other vibrations, Auger capture and light, so a real one can be far larger. The carrier is taken to be in its band, though many oxides trap holes by themselves. A host's atom between the sites, with an empty site beside it, has sometimes just swung aside by about 1 Å, with its bonds whole. A small v is a vacancy.", "notes_with_values_in_HSE06_unless_they_name_another_method": ["In this host HSE06 traps a hole with no defect, about 0.35 eV from its band's edge. So a defect binds one only by as much as its level is deeper than that.", "Some of these results are doubtful; see the notes after them."], "band_gap_eV": {"HSE06": 5.62, "DD-r²SCAN": 6.33, "HISS": 6.49, "r²SCAN": 4.47}, "level_above_valence_band_eV": {"HSE06": 2.03, "DD-r²SCAN": 2.39, "HISS": 2.56, "r²SCAN": 1.25}, "distance_between_the_minima_u½Å": {"HSE06": 3.02, "DD-r²SCAN": 3.01, "HISS": 3.06, "r²SCAN": 2.91}, "longest_move_of_an_atom_Å": {"HSE06": 0.35, "DD-r²SCAN": 0.34, "HISS": 0.36, "r²SCAN": 0.31}, "part_of_each_relaxation_energy_from_ions_beyond_the_cell_eV": 0.29, "states": [{"charge": 3, "net_spin_μB": 1, "structure_in_HSE06": "One O lies between the sites, with 1 C at 1.32 Å, 1 Hf at 2.11 Å, 2 O at 2.22 to 2.32 Å and 1 Sr at 2.41 Å. One C lies between the sites, with 3 O at 1.32 to 1.36 Å, 1 Zr at 2.41 Å and 2 Hf at 2.58 to 2.66 Å. One Sr lies 0.36 Å from a 7-fold site of Hf, with 7 O at 2.22 to 2.69 Å. A 4-fold site of O is empty, 1.29 Å from the O, 2.55 Å from the C and 2.39 Å from the Sr. A 4-fold site of O is empty, 1.47 Å from the O, 1.67 Å from the C and 2.49 Å from the Sr. The two empty sites are 2.53 Å apart. Of the host's other atoms, these have drawn together: Zr–O from 3.23 to 2.37 Å.", "relaxation_energy_eV": {"HSE06": 1.57, "DD-r²SCAN": 1.63, "HISS": 1.72, "r²SCAN": 1.4}, "phonon_energy_meV": {"HSE06": 34, "DD-r²SCAN": 35, "HISS": 35, "r²SCAN": 34}, "Huang_Rhys_factor": {"HSE06": 42.0, "DD-r²SCAN": 42.0, "HISS": 45.0, "r²SCAN": 36.0}}, {"charge": 2, "net_spin_μB": 0, "structure_in_HSE06": "One O lies between the sites, with 1 C at 1.40 Å, 1 Hf at 2.10 Å, 3 O at 2.26 to 2.66 Å, 1 Sr at 2.43 Å and 1 Zr at 2.55 Å. One C lies between the sites, with 3 O at 1.40 to 1.46 Å, 1 Zr at 2.26 Å and 2 Hf at 2.55 to 2.73 Å. One Sr lies on a 7-fold site of Hf, with 7 O at 2.23 to 2.78 Å. A 4-fold site of O is empty, 1.08 Å from the O, 2.47 Å from the C and 2.36 Å from the Sr. A 4-fold site of O is empty, 1.82 Å from the O, 1.53 Å from the C and 2.42 Å from the Sr. The two empty sites are 2.53 Å apart. Of the host's other atoms, these have drawn together: Zr–O from 3.23 to 2.37 Å.", "relaxation_energy_eV": {"HSE06": 1.66, "DD-r²SCAN": 1.72, "HISS": 1.8, "r²SCAN": 1.58}, "phonon_energy_meV": {"HSE06": 39, "DD-r²SCAN": 39, "HISS": 40, "r²SCAN": 39}, "Huang_Rhys_factor": {"HSE06": 39.0, "DD-r²SCAN": 40.0, "HISS": 41.0, "r²SCAN": 37.0}}], "electron_capture": {"reaction": "C_O–Sr_Hf(+3) + e⁻ → C_O–Sr_Hf(+2)", "centre": "attractive", "energy_released_eV": {"HSE06": 3.59, "DD-r²SCAN": 3.94, "HISS": 3.93, "r²SCAN": 3.22}, "Marcus's_barrier_eV": {"HSE06": 0.6, "DD-r²SCAN": 0.76, "HISS": 0.67, "r²SCAN": 0.5}, "emitted_light_eV": {"HSE06": 1.93, "DD-r²SCAN": 2.22, "HISS": 2.14, "r²SCAN": 1.65}, "its_width_at_0_K_eV": {"HSE06": 0.6, "DD-r²SCAN": 0.61, "HISS": 0.62, "r²SCAN": 0.59}, "absorbed_light_that_frees_the_carrier_eV": {"HSE06": 5.16, "DD-r²SCAN": 5.57, "HISS": 5.66}, "doubts_on_the_cross_section": "An attractive centre often captures much faster through its hydrogen-like states.", "direct_multiphonon_cross_section_at_300_K_cm²": {"HSE06": 4e-20, "DD-r²SCAN": 4.9e-22, "HISS": 4.2e-21, "r²SCAN": 1.9e-18}, "its_range_among_the_hybrids_in_decades": 1.9, "in_HSE06": {"coupling_eV_per_u½Å": 0.041, "coupling_taken_at": "C_O–Sr_Hf(+2)", "Sommerfeld_factor_at_300_K": 28.0, "coefficient_at_300_K_cm³_per_s": 3.4e-13, "cross_section_cm²": {"150 K": 4.2e-21, "450 K": 4.4e-19}, "its_activation_energy_near_300_K_eV": 0.13}}, "hole_capture": {"reaction": "C_O–Sr_Hf(+2) + h⁺ → C_O–Sr_Hf(+3)", "centre": "repulsive", "energy_released_eV": {"HSE06": 2.03, "DD-r²SCAN": 2.39, "HISS": 2.56, "r²SCAN": 1.25}, "barrier_on_the_curves_eV": {"HSE06": 0.04, "r²SCAN": 0.01}, "Marcus's_barrier_eV": {"HSE06": 0.03, "DD-r²SCAN": 0.08, "HISS": 0.09, "r²SCAN": 0.01}, "emitted_light_eV": {"HSE06": 0.46, "DD-r²SCAN": 0.76, "HISS": 0.84}, "its_width_at_0_K_eV": {"DD-r²SCAN": 0.6, "HISS": 0.63}, "absorbed_light_that_frees_the_carrier_eV": {"HSE06": 3.69, "DD-r²SCAN": 4.11, "HISS": 4.36, "r²SCAN": 2.82}, "doubts_on_the_cross_section": "With the coupling at C_O–Sr_Hf(+2) instead, HSE06 gives 5.5e-20 cm².", "direct_multiphonon_cross_section_at_300_K_cm²": {"HSE06": 1.1e-18, "DD-r²SCAN": 1.8e-19, "HISS": 1.4e-19, "r²SCAN": 2.6e-18}, "its_range_among_the_hybrids_in_decades": 0.9, "in_HSE06": {"coupling_eV_per_u½Å": 0.016, "coupling_taken_at": "C_O–Sr_Hf(+3)", "Sommerfeld_factor_at_300_K": 0.00048, "coefficient_at_300_K_cm³_per_s": 8.4e-12, "cross_section_cm²": {"150 K": 8.9e-20, "450 K": 3.9e-18}, "its_activation_energy_near_300_K_eV": 0.08}}, "agreement_between_methods": {"the_level_lies": {"in the gap's lower half": "HSE06, DD-r²SCAN, HISS and r²SCAN"}, "the_lower_barrier_on_the_curves_is": {"the hole's": "HSE06, DD-r²SCAN, HISS and r²SCAN"}, "the_electron's_capture_is": {"inverted": "HSE06, DD-r²SCAN, HISS and r²SCAN"}, "the_hole's_capture_is": {"inverted": "HSE06, DD-r²SCAN and HISS", "not inverted": "r²SCAN"}, "range_of_λ_among_the_hybrids_as_percent_of_its_mean": 8}, "atoms_in_HSE06": {"orbital_that_takes_the_carrier": "By Löwdin's projections at x = 0.5 and one k-point, which can make like atoms differ, it has 36% on C1 (mostly p), 18% on Zr1 (mostly d), 12% on O1 (mostly p), 8% on O2 (mostly p) and 8% on O3 (mostly p), and 1% on the half of the atoms that is furthest from the defect.", "bonds_and_near_distances_that_change_most_Å_from_+3_to_+2": ["Zr3–O1 2.948 → 2.548", "Zr1–C1 2.410 → 2.265", "Zr4–O4 2.875 → 3.005", "Hf3–O2 2.511 → 2.397", "O3–C1 1.357 → 1.465", "Hf2–O3 2.395 → 2.298"], "columns": "atom | place at x = 0, in Å from the defect's middle | move to x = 1, in Å | moments at x = 0 and 1, in μB | Bader charges likewise", "nearest_atoms": ["O1 | 0.22 -0.43 0.19 | -0.06 -0.10 0.33 | 0.14 0.00 | -1.30 -1.30", "C1 | -0.11 -1.43 -0.62 | -0.06 0.17 -0.01 | 0.36 0.00 | 1.68 1.02", "Sr1 | -0.92 1.69 0.28 | 0.03 -0.06 -0.04 | 0.01 0.00 | 1.61 1.61", "O2 | -1.35 -1.95 -0.60 | -0.07 0.03 0.08 | 0.11 0.00 | -1.28 -1.28", "O3 | 0.87 -2.37 -0.69 | -0.06 0.02 0.04 | 0.10 0.00 | -1.30 -1.27", "Hf1 | 2.27 -0.91 0.22 | -0.07 -0.02 0.02 | 0.02 0.00 | 2.71 2.72", "O4 | -1.90 3.25 -0.97 | 0.06 0.05 0.06 | 0.00 0.00 | -1.35 -1.35", "O5 | 0.36 0.13 3.64 | 0.01 -0.01 0.02 | 0.00 0.00 | -1.41 -1.41", "O6 | -2.26 0.26 1.50 | -0.03 0.03 -0.01 | 0.00 0.00 | -1.36 -1.36", "O7 | 0.48 0.09 -3.54 | 0.02 0.01 -0.04 | 0.01 0.00 | -1.41 -1.41", "O8 | -0.01 2.49 2.32 | -0.01 -0.02 -0.02 | 0.00 0.00 | -1.35 -1.36", "Zr1 | -1.23 -0.92 -2.69 | 0.06 0.01 0.07 | 0.16 0.00 | 2.62 2.61", "Zr2 | 1.61 1.59 -2.49 | 0.00 -0.01 -0.01 | 0.01 0.00 | 2.70 2.70", "O9 | 1.07 2.49 -0.78 | 0.01 0.01 -0.01 | 0.00 0.00 | -1.35 -1.36", "Zr3 | -1.19 -1.03 2.71 | 0.03 0.02 -0.07 | 0.01 0.00 | 2.73 2.74", "Hf2 | -0.79 -3.86 0.20 | 0.01 0.06 -0.02 | 0.01 0.00 | 2.75 2.76", "O10 | -0.20 -2.62 1.83 | -0.05 -0.10 0.13 | 0.01 0.00 | -1.37 -1.36", "Hf3 | -3.48 -0.86 0.16 | 0.01 0.00 -0.02 | 0.00 0.00 | 2.78 2.78", "Zr4 | -3.69 1.52 -2.41 | -0.01 -0.02 -0.02 | 0.00 0.00 | 2.76 2.75"]}, "curves_in_HSE06": {"columns": "x | Q in u½Å | the cell's energy in eV above its own minimum, of C_O–Sr_Hf(+3) | of C_O–Sr_Hf(+2). Brackets mark a point that the curve leaves out, as one charge's electrons are changing their state there or before it, and a dash one that wasn't obtained.", "points": ["-1.49 | -4.48 | 2.587 | (5.918)", "-1.08 | -3.27 | 1.397 | (4.556)", "-0.71 | -2.13 | 0.596 | 3.359", "-0.33 | -1.01 | 0.135 | 2.262", "0.00 | 0.00 | 0.000 | 1.377", "0.25 | 0.75 | 0.078 | 0.818", "0.50 | 1.51 | 0.316 | 0.381", "0.75 | 2.26 | 0.719 | 0.099", "1.00 | 3.02 | 1.283 | 0.000", "1.30 | 3.92 | 2.129 | 0.152", "1.59 | 4.81 | (2.891) | 0.607", "1.90 | 5.72 | – | 1.406", "2.21 | 6.66 | – | 2.609"]}, "host_crystal": {"primitive_cell_Å": ["0.0000 5.0511 0.0000", "-0.0077 0.0000 5.0781", "5.2654 0.0000 -0.0080"], "supercell_matrix": [[-2, 1, -1], [1, -2, -1], [-1, -2, 1]], "nearest_image_Å": 12.5, "means_over_directions_in_r²SCAN": {"optical_permittivity": 4.88, "static_permittivity": 23.6, "mean_longitudinal_optical_phonon_meV": 83}, "masses_of_one_band_and_valley_in_HSE06": {"electron": {"density_of_states": 1.8, "harmonic_mean": 1.8}, "hole": {"density_of_states": 2.5, "harmonic_mean": 1.7}}}, "notes_on_the_results": {"notes_with_values_in_HSE06_unless_they_name_another_method": ["This C_O–Sr_Hf(+3) lies 0.25 eV above the lowest that was found at that charge, which lies on site 2 of O's 4 kinds (2 Hf and 1 Zr at a mean 2.11 Å in the crystal). The level between the two charges' lowest states, which needs a change of site, is at 2.28 eV from the valence band's edge.", "In C_O–Sr_Hf(+3), C has left its site.", "C_O–Sr_Hf(+3) is never the lowest charge (a negative U), by at least 0.72 eV: +4 and +2 are equal at 2.99 eV from the valence band's edge, though their lowest states and its own aren't all on one kind of site.", "In C_O–Sr_Hf(+2), C has left its site."]}, "run_times": ["HSE06 relaxation and search for lower electronic states in our DFT code, 4 runs (144 atoms): 29 to 39 s each on one H100.", "HSE06 in our DFT code: both charges' relaxations, the points of both curves, and the searches for lower electronic states (144 atoms): 215 s on one H100.", "HSE06 relaxation of the perfect supercell, and band edges in the primitive cell, in our DFT code (144 atoms): 24 s on one H200.", "HSE06 electron–phonon couplings with the band edges in our DFT code (144 atoms): 155 s on one H100.", "DD-r²SCAN in our DFT code: both charges' relaxations, the points of both curves, and the searches for lower electronic states (144 atoms): 240 s on one H100.", "DD-r²SCAN relaxation of the perfect supercell, and band edges in the primitive cell, in our DFT code (144 atoms): 24 s on one H200.", "HISS in our DFT code: both charges' relaxations, the points of both curves, and the searches for lower electronic states (144 atoms): 274 s on one H100.", "HISS relaxation of the perfect supercell, and band edges in the primitive cell, in our DFT code (144 atoms): 34 s on one H200.", "r²SCAN in our DFT code: both charges' relaxations, the points of both curves, and the searches for lower electronic states (144 atoms): 862 s on 32 vCPUs (Intel Xeon 6975P-C).", "r²SCAN relaxation of the perfect supercell, and band edges in the primitive cell, in our DFT code (144 atoms): 17 s on 32 vCPUs (AMD EPYC)."]}